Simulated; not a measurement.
{"formula": "Sr2CuAu6Si", "space_group": "R-3m", "property": "electric field gradients and quadrupole couplings", "method": {"name": "r²SCAN", "program": "dft", "known_error": "These runs use's own PAW data, which differ from the ground state's."}, "notes": ["The gradients are for atoms at rest. Vzz is the tensor's principal value of largest size. A coupling is the size of eQVzz/h, for the isotope's tabulated quadrupole moment Q (Stone, IAEA, INDC(NDS)-0833, 2021).", "Spin–orbit coupling is left out, which can move the gradients at and beside Au. In our tests it moved some heavy elements' by next to nothing, and Bi's in Bi₂Se₃ by over half."], "caution": "Some of these results are doubtful; see the notes after them.", "values": {"sites": {"Sr": {"Vzz_1e21_V_per_m2": -0.33, "asymmetry": 0.14, "isotope": "87Sr", "quadrupole_coupling_size_MHz": 2.43, "highest_NQR_line_MHz": 0.405}, "Cu": {"Vzz_1e21_V_per_m2": -3.47, "asymmetry": 0.01, "isotope": "63Cu", "quadrupole_coupling_size_MHz": 18.5, "highest_NQR_line_MHz": 9.23}, "Au": {"Vzz_1e21_V_per_m2": -26.7, "asymmetry": 0.18, "Vzz_axis": "towards a neighbouring Si", "isotope": "197Au", "quadrupole_coupling_size_MHz": 353, "highest_NQR_line_MHz": 177}, "Si": {"Vzz_1e21_V_per_m2": 2.4, "asymmetry": 0.02}}}, "structure": {"cell": {"a": 6.645, "c": 17.59}, "sites": [["Sr", "6c", 0, 0, 0.2818], ["Cu", "3a", 0, 0, 0], ["Au", "18h", 0.1435, 0.8565, 0.1077], ["Si", "3b", 0, 0, 0.5]], "relaxed_in": "r²SCAN", "starting_structure": "a calculated one from the Alexandria database"}, "ground_state": {"method": "r²SCAN", "program": "dft", "energy_above_hull_meV_per_atom": 72, "magnetic_order": "none"}, "notes_on_the_results": {"notes": ["By Löwdin's projections in the DFT code, Au's d orbitals hold 9.70 electrons, and dxy + dx²−y² − (dxz + dyz)/2 − dz² is +0.10, with z along the axis of Vzz. These counts move charge from anions to cations, so they compare only between sites with like neighbours, and to about 0.03 electron. A positive imbalance makes Vzz more positive, but uneven p orbitals, which aren't counted, often outweigh it.", "The gradient at Au is less sure than the known error says. Those of linear gold(I) were 11 to 38% too small, and those of square-planar gold(III) up to 1.9 mm/s off, most of all where the measured one is near zero.", "At Sr, Cu and Si, a coarser mesh of k-points may change the gradient by up to a quarter, or by 0.04 × 10²¹ V/m² where it is small.", "The remaining notes are on the crystal's structure and ground state.", "The crystal's relaxation began in space group C2/m with 10 atoms in the primitive cell, and ended within 0.03 Å of the higher symmetry of space group R-3m."]}, "run_times": {"this_property": ["r²SCAN single point with electric field gradients (10 atoms, 1,911 k-points): 2.1 min on 16 vCPUs (Intel Xeon).", "r²SCAN single point with electric field gradients on a coarser k-mesh as a check (10 atoms, 864 k-points): 2.8 min on 4 vCPUs (Intel Xeon).", "r²SCAN single point (10 atoms, 384 k-points): 27 s on 16 vCPUs (Intel Xeon).", "Together these used 52 vCPU-minutes."]}}